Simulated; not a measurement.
{"formula": "Ba3CaGe2", "space_group": "Ibam", "property": "Seebeck coefficient against doping and temperature", "of": {"carriers": "holes"}, "method": {"name": "Boltzmann equation at a constant relaxation time, on HSE06's bands with spin–orbit coupling, as our own script fitted them to its levels and r²SCAN's", "program": "The DFT code and BoltzTraP2 26.3.1", "known_error": "In our tests on 16 doped crystals with gaps under 1 eV in r²SCAN, it missed 66 measured coefficients by 20 μV/K in the median, and nine in ten by under 70. Our checks add no k-points between the lines that a note describes, so a value can occasionally be off by several times what they show, above all where many bands cross near an edge, as in a supercell."}, "notes": ["The undoped values hang on the gap, and the coefficient above all on the assumption that electrons and holes have the same relaxation time. At 300 K they hold only for a perfect crystal, since a real one's defects can outnumber so few carriers.", "Each mass is that of one parabolic band with as many holes and the same conductivity or Seebeck coefficient. Those are of the holes alone, and count the undoped crystal's own among them.", "The values without an axis are for grains of all orientations side by side.", "While one sign of carrier conducts, the coefficient depends on how the relaxation time changes with energy, and not on its length. The second set of values has scattering in proportion to the density of states, which in doped crystals missed measurements by more, nearly always falling short, and sometimes had the wrong sign.", "Doping only moves the Fermi level in the static crystal's bands, which is crude at 10²¹ per cm³. Phonon drag and polarons are left out, and whether the crystal can be so doped or so heated isn't calculated."], "caution": "Some of these results are doubtful; see the notes after them.", "structure": {"cell": {"a": 7.748, "b": 16.053, "c": 7.319}, "sites": [["Ba", "4a", 0, 0, 0.25], ["Ba", "8j", 0.2017, 0.3126, 0], ["Ca", "4b", 0.5, 0, 0.25], ["Ge", "8j", 0.2223, 0.6128, 0]], "relaxed_in": "r²SCAN", "starting_structure": "a calculated one from the Alexandria database"}, "values": {"net_doping_per_cm3": [1e+18, 1e+19, 1e+20, 1e+21], "seebeck_coefficient_microvolt_per_K": {"300 K": [398, 215, 97, 33], "600 K": [119, 328, 178, 61], "900 K": [-45, 170, 231, 87]}, "seebeck_coefficient_with_scattering_by_density_of_states_microvolt_per_K": {"300 K": [321, 139, 32, -1], "600 K": [-106, 211, 84, 0], "900 K": [-168, -49, 119, 11]}, "seebeck_coefficient_by_axis_microvolt_per_K": {"a": {"300 K": [413, 230, 107, 31], "600 K": [130, 343, 187, 54], "900 K": [-33, 183, 234, 77]}, "b": {"300 K": [417, 233, 102, 20], "600 K": [242, 342, 178, 48], "900 K": [50, 241, 229, 83]}, "c": {"300 K": [378, 195, 82, 41], "600 K": [70, 304, 166, 76], "900 K": [-86, 127, 227, 104]}}, "conductivity_over_relaxation_time_1e18_per_ohm_m_s": {"300 K": [0.061, 0.57, 4.6, 33], "600 K": [0.12, 0.48, 4.3, 29], "900 K": [0.62, 0.68, 3.7, 25]}, "conductivity_over_relaxation_time_by_axis_1e18_per_ohm_m_s": {"a": {"300 K": [0.076, 0.73, 6.8, 53], "600 K": [0.16, 0.69, 6.5, 46], "900 K": [0.9, 1.0, 5.6, 38]}, "b": {"300 K": [0.023, 0.23, 2.1, 14], "600 K": [0.042, 0.21, 1.9, 12], "900 K": [0.21, 0.27, 1.6, 10]}, "c": {"300 K": [0.085, 0.76, 4.8, 33], "600 K": [0.14, 0.55, 4.4, 30], "900 K": [0.76, 0.77, 3.8, 26]}}, "undoped_seebeck_coefficient_microvolt_per_K": {"300 K": -194, "600 K": -109, "900 K": -72}, "undoped_seebeck_coefficient_with_scattering_by_density_of_states_microvolt_per_K": {"300 K": -379, "600 K": -239, "900 K": -176}, "undoped_seebeck_coefficient_by_axis_microvolt_per_K": {"a": {"300 K": -224, "600 K": -104, "900 K": -60}, "b": {"300 K": -28, "600 K": 22, "900 K": 20}, "c": {"300 K": -200, "600 K": -146, "900 K": -110}}, "undoped_conductivity_over_relaxation_time_1e18_per_ohm_m_s": {"300 K": 0.0017, "600 K": 0.12, "900 K": 0.63}, "undoped_conductivity_over_relaxation_time_by_axis_1e18_per_ohm_m_s": {"a": {"300 K": 0.0022, "600 K": 0.17, "900 K": 0.92}, "b": {"300 K": 0.00049, "600 K": 0.037, "900 K": 0.21}, "c": {"300 K": 0.0024, "600 K": 0.15, "900 K": 0.78}}, "undoped_carriers_of_each_sign_per_cm3": {"300 K": 9600000000000000.0, "600 K": 8.3e+17, "900 K": 5.6e+18}, "fermi_level_below_the_valence_band_top_eV": {"300 K": [-0.05, 0.01, 0.13, 0.36], "600 K": [-0.16, -0.05, 0.09, 0.34], "900 K": [-0.2, -0.14, 0.04, 0.3]}, "conductivity_mass_in_electron_masses": {"300 K": [0.46, 0.49, 0.62, 0.85], "600 K": [0.58, 0.59, 0.66, 0.96], "900 K": [0.72, 0.72, 0.77, 1.1]}, "seebeck_mass_in_electron_masses": {"300 K": [0.47, 0.51, 0.75, 1.1], "600 K": [0.69, 0.71, 0.85, 1.0], "900 K": [0.86, 0.87, 0.93, 1.0]}, "highest_power_factor_over_relaxation_time_1e10_W_per_m_K2_s": {"300 K": 5.5, "600 K": 17, "900 K": 25}, "doping_at_that_power_factor_per_cm3": {"300 K": 4e+20, "600 K": 3e+20, "900 K": 4e+20}, "seebeck_coefficient_at_that_power_factor_microvolt_per_K": {"300 K": 62, "600 K": 114, "900 K": 150}, "with_a_coefficient_of_at_least_100_microvolt_per_K": {"highest_power_factor_over_relaxation_time_1e10_W_per_m_K2_s": {"300 K": 4.2}, "doping_at_that_power_factor_per_cm3": {"300 K": 9e+19}, "seebeck_coefficient_at_that_power_factor_microvolt_per_K": {"300 K": 101}}, "gap_of_these_bands_eV": 0.33}, "ground_state": {"method": "r²SCAN", "program": "dft", "energy_above_hull_meV_per_atom": 43, "magnetic_order": "none"}, "notes_on_the_results": {"notes": ["The bands are r²SCAN's, corrected by a fit to HSE06's own levels at 34 k-points. Near the edges the fit misses a point that is left out of it by about 7 meV, on average.", "The bands have a gap of 0.33 eV, against a gap of 0.16 eV in r²SCAN with spin–orbit coupling. HSE06 was made self-consistent on a thin k-mesh, which can widen a narrow gap by about 0.05 eV.", "Within 0.3 eV of their top, the valence bands have maxima at Γ (one valley) and at Γ (one valley, 0.15 eV lower).", "The sums count the calculated bands' states within 1.2 eV of the band edges, with BoltzTraP2's limit on the Fermi function's argument (fd._FD_XMAX) set to 60. For the second set, our script finds the mean squared velocity at each energy in bins of 0.005 meV, on up to eight randomly shifted k-meshes.", "BoltzTraP2 interpolated the bands from 287 k-points that symmetry leaves distinct, and misses further points near the edges by about 1 meV. The crystal's lattice planes lie up to 8.0 Å apart, so each k-point near a band edge was put on a line of 16 across the zone, at right angles to those planes. As a check, the sums were repeated with lines of half as many, and with a Fourier series that is smoother from one line to the next, each time with other random shifts. That changes the given tables of Seebeck coefficients and conductivities by 5% or less, with a coefficient's size taken as at least 86 μV/K and at most 500.", "The undoped crystal's own electrons and holes change the coefficient by 10 μV/K or more up to 10¹⁹ per cm³ at 600 K and up to 10¹⁹ at 900 K, and the second set's often at heavier doping and lower temperature too. Those values, of which some even have their sign reversed, hang on the gap, and on giving electrons and holes the same relaxation time.", "The highest power factor is sought among the dopings of 10¹⁷ to 10²¹ per cm³ that give the coefficient the carriers' own sign, and leave the Fermi level within 0.5 eV of the gap. At 300 K its coefficient is under 100 μV/K in size, so the carriers' own conduction of heat would leave a poor thermoelectric.", "The remaining notes are on the crystal's structure and ground state.", "In r²SCAN, a gap as narrow as this crystal's is often half the real one, or less."]}, "run_times": {"this_property": ["r²SCAN+SOC single point with band energies, 5 runs (12 atoms, 48 k-points): from 18 s (bands at 14 k-points) to 45 s (bands at 49 k-points) on 16 vCPUs (AMD EPYC), summing to 2.4 min.", "Gaussian-process model of a hybrid's correction to the bands, 3 runs: 1 to 2 s each on 4 vCPUs (Intel Xeon), summing to 4 s.", "HSE06+SOC single point with band energies, 2 runs (12 atoms, 9 k-points, light settings): 74 s (bands at 12 k-points) and 96 s (bands at 18 k-points) on 32 vCPUs (AMD EPYC).", "r²SCAN+SOC single point with band energies, 2 runs (12 atoms, 48 k-points): 71 s (bands at 91 k-points) and 2.8 min (bands at 92 k-points) on 16 vCPUs (Intel Xeon).", "BoltzTraP2, band interpolation and Boltzmann transport, 3 runs (12 atoms, 15 bands): from 18 s (287 irreducible k-points) to 25 s (240 irreducible k-points) on 4 vCPUs (AMD EPYC), summing to 64 s.", "BoltzTraP2, band interpolation and search for valleys (12 atoms, 15 bands, 110 irreducible k-points): 5 s on 4 vCPUs (AMD EPYC).", "Together these used 3.3 vCPU-hours."]}}